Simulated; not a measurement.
{"material": "amorphous La₂O₃", "defect": "interstitial K", "method": "These results are calculated by density functional theory, in the hybrid HSE06 unless a key names another functional. The film is modelled by 6 periodic cells, with no surface, which were chosen from 9 for a low energy and a wide gap. First the learned potential PET-MAD-S 1.6 quenched them from the melt at about 400 K/ps, with springs to keep hot anions from pairing. r²SCAN then aged each by keeping whichever of over 100 local disturbances lowered it, and r²SCAN+rVV10 relaxed it to zero stress. Plain r²SCAN then relaxed its atoms once more. Each site is a random hollow of a cell. The film only relaxes about the defect, and isn't melted or annealed with it, so an impurity that was there during growth may be bonded otherwise. The search can move the defect by a bond or more, and to another place at each charge. Our plane-wave PAW DFT code relaxed each charge at fixed volume and spin, first in r²SCAN (500 eV) from distorted starts and from the neighbouring charges' structures, and then in HSE06 (450 eV) from the best of those, at Γ. Spin–orbit coupling and zero-point motion are left out. Charged cells have Kumagai and Oba's correction, and vertical levels that of Gake et al., both in our own code, with the film's dielectric constants from perturbation theory in r²SCAN, at Γ in one to three of its cells.", "known_error": "In our tests, mostly on vacancies, H and main-group guests in oxides and nitrides, a site's thermodynamic level in HSE06 moved by 0.05 eV in VASP at the same structures (root mean square), by 0.2 in a cell four times as large, and by 0.2 with 60% more starts, which moved a mean of six sites by 0.1. Most hardly moved, and a few by 1 eV or more. Those starts moved HSE06's vertical levels by 0.4 eV, and formation energies in both HSE06 and r²SCAN by 0.2, apart from two sites in Si₃N₄. Where we compared them, HSE06's gaps of such cells lay from about 1.5 eV under measured ones (SiO₂ and AlN) to about 1 over (Nb₂O₅), so whether a level near an edge is in a real film's gap isn't settled.", "check_against_measurements": "In HSE06, eleven vertical levels in amorphous oxides were 0.9 eV from measured absorption, photoemission and detrapping energies (root mean square), which misses our bar of 0.6, though an absorption also has the attraction that these leave out. The error in a change was 1.2 eV, against 2.1 for predicting none. HSE06's thermodynamic levels in two silicate glasses failed against redox potentials in melts: under 80% of pairs were in order, and changes were worse than predicting none. A melt compensates each charge and these cells don't, and the errors follow the defect's charge, by about 1 eV for each unit.", "definitions": "A level is the Fermi level at which two relaxed charges are equal in energy, whatever barrier lies between them. A vertical level keeps the atoms of its first charge, and has no attraction between electron and hole. Each method's edges are its own highest filled and lowest empty levels of the same cell with nothing added. They can be tail states, and they and the film's own traps can lie on the miscoordinated atoms that a fast quench leaves. U is the level at which a charge gains an electron less that at which it loses one. It is given only at sites where every carrier is on or beside the defect, and the spin on the K changes in both steps with no bond between anions made or broken, so its mean needn't be the difference of the mean levels. A carrier counts as spread if under about half of it lies in a sphere of 15 atoms' volume. So small a cell can't hold a shallow, hydrogen-like state. A state with no unpaired electron is spin-restricted. Each method has its own state of each charge, which is the lowest that it found, except that one with a spread carrier has to be 0.7 eV lower to count, and one with a carrier trapped elsewhere 0.5 eV. Charges that weren't tried can be lower, as the film itself can trap further carriers. A bond is any contact within 0.45 Å of the covalent radii's sum that no third atom bridges at over 80°. Formation energies have the Fermi level at the method's own valence edge, and exchange atoms with bcc K. They leave out what the glass itself gained, where undoing the defect shows a gain. If the K held all the change, its formal valence would be the charge.", "charges_tried": ["+1", "0"], "sites": 5, "further_sites_left_out_as_their_cells_began_to_crystallise_in_the_search": ["site 2 of 6"], "levels": [{"charges": "+1/0", "above_valence_edge_in_hse06_ev": {"mean": 4.05, "standard_deviation": 0.14, "sites": 5}, "below_conduction_edge_in_hse06_ev": {"mean": 0.7, "standard_deviation": 0.11, "sites": 5}, "above_valence_edge_by_site_in_hse06_ev": [4.24, 4.06, 3.94, 4.11, 3.89], "above_valence_edge_in_r2scan_ev": {"mean": 3.28, "standard_deviation": 0.11, "sites": 5}, "notes_on_hse06": ["At all 5 sites a carrier lies mainly on the film's atoms beyond the defect's first neighbours at charge 0, in a trap that the film has anyway or that the defect made."]}], "states_in_hse06": [{"charge": "+1", "sites_where_it_is_the_lowest_of_the_charges_tried_somewhere_in_the_gap": 5, "sites_by_unpaired_electrons": {"0": 5}, "bonds_of_the_added_K": {"O": {"mean_number": 6.2, "mean_length_angstrom": 2.74}}, "formation_energy_in_r2scan_ev": {"mean": -1.58, "standard_deviation": 0.95, "sites": 5}}, {"charge": "0", "sites_by_where_its_carriers_lie": {"some trapped elsewhere in the film": 5}, "sites_where_it_is_the_lowest_of_the_charges_tried_somewhere_in_the_gap": 5, "sites_by_unpaired_electrons": {"1": 5}, "sites_by_element_with_most_spin": {"La": 5}, "spin_on_the_added_K_where_the_state_has_unpaired_electrons": {"mean": 0.0, "standard_deviation": 0.0, "sites": 5}, "bonds_of_the_added_K": {"O": {"mean_number": 6.2, "mean_length_angstrom": 2.73}}, "formation_energy_in_r2scan_ev": {"mean": 1.7, "standard_deviation": 0.93, "sites": 5}}], "film": {"cells": 6, "atoms_in_a_cell": {"La": 42, "O": 63}, "atoms_of_all_its_cells_by_number_of_bonds_in_r2scan": {"La": {"5": 21, "6": 139, "7": 86, "8": 6}, "O": {"3": 15, "4": 277, "5": 82, "6": 4}}, "density_in_r2scan_rvv10_g_per_cm3": 6.2, "static_dielectric_constant_in_r2scan": 27.33, "electronic_dielectric_constant_in_r2scan": 4.31, "gap_in_hse06_ev": 4.76, "gap_in_r2scan_ev": 3.74, "cells_found_to_trap_one_hole_stably_with_nothing_added_in_hse06": "6 of 6", "level_of_that_hole_above_valence_edge_in_hse06_ev": {"mean": 0.87, "standard_deviation": 0.08, "sites": 6}, "cells_found_to_trap_one_electron_stably_with_nothing_added_in_hse06": "6 of 6", "level_of_that_electron_above_valence_edge_in_hse06_ev": {"mean": 4.09, "standard_deviation": 0.18, "sites": 6}}, "run_times": ["a batch of r²SCAN relaxations in our DFT code, 60 runs (105 to 106 atoms): 15 to 1,052 s each on 16 vCPUs (AMD EPYC, Intel Xeon).", "a batch of HSE06 relaxations in our DFT code, 27 runs (105 to 106 atoms): 50 to 823 s each on 16 vCPUs (AMD EPYC)."]}